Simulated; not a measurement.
{"formula": "FeSnIrO6", "space_group": "P-31c", "property": "Bader charges", "method": {"name": "r²SCAN+U (U = 2.5 eV on Fe), with Bader's analysis of the density", "program": "our DFT code", "known_error": "In our tests on over 100 crystals, our DFT code's and VASP's mean charges of an element differed by 0.01 e in the median, and by about 0.3 e at most, in perchlorates, where our DFT code's match a calculation with all the electrons."}, "notes": ["A Bader charge is not an oxidation state: in a salt it's usually smaller, and in an alloy it also counts how the atoms share the space.", "Our own script averages the atoms' charges, and gives any maximum of the density on a bond between two like atoms of a non-metal or metalloid to those atoms.", "Electrons between the atoms, as in an electride, count as an atom's unless the density has a maximum there.", "The values leave out spin–orbit coupling.", "The remaining notes are on the crystal's structure and ground state.", "The magnetic orders were compared without spin–orbit coupling, which is strong on Ir, and can change which is lowest.", "r²SCAN+U can choose the wrong magnetic order, or give one to a crystal that really has none."], "caution": "The crystal's structure or ground state is in some doubt; see the notes after the results.", "values": {"mean_charges_e": {"Fe": 1.98, "Sn": 2.55, "Ir": 2.03, "O": -1.1}, "mean_basin_volumes_Å3": {"Fe": 8.1, "Sn": 9.9, "Ir": 11.2, "O": 11.7}}, "structure": {"cell": {"a": 5.165, "c": 8.601}, "sites": [["Fe", "2b", 0, 0, 0], ["Sn", "2c", "1/3", "2/3", 0.25], ["Ir", "2d", "2/3", "1/3", 0.25], ["O", "12i", 0.0148, 0.3459, 0.6266]], "relaxed_in": "r²SCAN+U (U = 2.5 eV on Fe)", "starting_structure": "a calculated one from the Alexandria database"}, "ground_state": {"method": "r²SCAN+U", "program": "our DFT code", "energy_above_hull_meV_per_atom": 151, "magnetic_order": "ferrimagnetic"}, "notes_on_the_results": {"notes": ["The remaining notes are on the crystal's structure and ground state.", "The Ir ions lie on a symmetry axis and, by a rough count from the net moment, may have their d level partly filled, and no run started from a Jahn–Teller distortion that alternates from ion to ion. So r²SCAN+U could have missed a gap that needs such a distortion, or an order of the orbitals or charges.", "The crystal comes out as a metal with its U, which suits insulators: a U favours moments, and an order of charges or orbitals that would open a gap can be missed.", "Spin–orbit coupling takes the ground state's density of states at the Fermi level from 0.25 to 0.15 per eV per atom."]}, "run_times": {"this_property": ["Our DFT code, r²SCAN+U single point with Bader charges (18 atoms, 600 k-points, spin-polarised): 35 s on 16 vCPUs (AMD EPYC)."]}}